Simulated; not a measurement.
{"formula": "LaTiSiO5", "space_group": "C2/c", "property": "band gap", "method": {"name": "HSE06, without phonons or spin–orbit coupling", "program": "dft", "known_error": "In our tests on seven magnetic oxides of Ti or V, HSE06's gap was 0.9 to 2.2 eV wider than the measured one."}, "notes": ["Whether the gap is direct is judged in the zone of the magnetic cell, which is twice as large as the crystal's primitive cell and folds its bands.", "Excitations within a partly filled d shell can absorb light far below this gap.", "The remaining notes are on the crystal's structure and ground state.", "r²SCAN+U can choose the wrong magnetic order, or give one to a crystal that really has none.", "A U can give moments to a compound with one d electron that really has none, as it does the metal SrVO₃, and VO₂, whose ions really pair."], "values": {"band_gap_eV": 3.01, "gap_type": "direct", "least_direct_gap_eV": 3.01, "sizes_of_the_largest_moments_within_atomic_spheres_μB": {"Ti": 0.66}}, "structure": {"cell": {"a": 6.694, "b": 9.146, "c": 6.986, "beta": 111.29}, "sites": [["La", "4e", 0, 0.337, 0.25], ["Ti", "4a", 0, 0, 0], ["Si", "4e", 0, 0.6827, 0.25], ["O", "4e", 0, 0.0803, 0.25], ["O", "8f", 0.1101, 0.2145, 0.6234], ["O", "8f", 0.1692, 0.4257, 0.919]], "relaxed_in": "r²SCAN+U (U = 1.4 eV on Ti)", "starting_structure": "a calculated one from the Open Quantum Materials Database"}, "ground_state": {"method": "r²SCAN+U", "program": "dft", "energy_above_hull_meV_per_atom": 0, "band_gap_eV": 2.11, "magnetic_order": "antiferromagnetic"}, "run_times": {"this_property": ["HSE06 single point with band energies (32 atoms, 3×3×3 k-mesh, bands at 8 k-points, spin-polarised): 94 s on 16 vCPUs (AMD EPYC)."]}}